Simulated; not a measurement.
{"material": "amorphous SiO₂/largely crystalline HfO₂ with an oxide layer of 75% Dy and 25% Ba", "family": "dipole layers between amorphous silica and largely crystalline hafnia", "design": {"dopant": "Dy", "codopant": "Ba", "share": 25}, "added_cations_1e14_per_cm2": {"Ba": 1.81, "Dy": 5.44}, "method": "Learned potentials made this structure. NEP89 quenched the two films, and PET-MAD relaxed them, and then, with every mass set to 25 u, melted the middle of the stack at 5000 K, held it at 3200 K for 4.5 ps, cooled it to 1400 K in 9 ps and then to 100 K, and relaxed it. r²SCAN in our DFT code at 500 eV (PAW, Γ point, dipole correction) then relaxed it for up to 12 steps, towards 0.12 eV/Å. Atoms tagged 0 stayed where the potentials put them, and those tagged 2 moved as one body. The undoped stacks' and crystalline oxides' values were calculated beforehand in our DFT code, with the same PAW files. A threshold shift is the vacuum step of a blank, which is the same stack with a layer of HfO₂, less this stack's. The learned potential is poor for open 4f shells, so it melted Y in place of Dy, and only the DFT relaxation tells the two apart. There Dy is trivalent, with its 4f electrons held in the core, so their levels are left out of the gap.", "check_against_measurements": "This method missed its check: for six elements, differences between mean shifts were 0.32 V off, where 0.25 was allowed and predicting no change gives 0.44. That supports a large change's direction, and not its size. The other quantities are unchecked. No measured shift was compared for Ba. Measured with Dy alone, in other stacks: about −0.25 V from a 1 nm cap, of which an unknown share reached the interface (Van Elshocht et al., Journal of Vacuum Science and Technology B 27, 209, 2009).", "limits": "There is no silicon channel, gate metal or fixed charge, and the layer was put at the interface by hand. The potentials have no explicit long-range electrostatics. PET-MAD's energies favour large dipoles more than r²SCAN's do, so it probably exaggerates differences between layers. The slab's free faces can set its gap. The melt's height is fixed by an assumed volume for each oxide, which the added thickness mostly repeats.", "note": "This is one small glass. Its step scatters from glass to glass by 0.6 to 1.2 V, depending on the layer, so only the mean of many is a prediction. A state's shares are as our DFT code divides it among the atoms, and another division would give other shares.", "caution": "Some of these results are doubtful; see the notes after them.", "zero_of_the_shifts": "The blank only adds HfO₂ to HfO₂, which should shift nothing, yet its vacuum step lies 0.26 ± 0.05 V from that of the stack with no layer, for an unknown cause. So the zero of these shifts is unsure by about that much, and those from the blank were mostly more negative than the measured ones.", "threshold_shift_of_all_cells_V": {"mean": -0.667, "standard_error": 0.075, "cells": 128, "mean_from_the_stack_with_no_layer": -0.402}, "r2SCAN": {"vacuum_step_hafnia_less_silica_eV": -0.742, "slab_gap_eV": 4.157, "highest_filled_state_shares": {"O": 0.94, "Si": 0.0, "Hf": 0.04, "Ba": 0.0, "Dy": 0.01}, "lowest_empty_state_shares": {"O": 0.44, "Si": 0.0, "Hf": 0.53, "Ba": 0.0, "Dy": 0.02}, "threshold_shift_V": -0.654, "largest_force_left_eV_per_angstrom": 0.051, "dopants": {"Ba": {"effective_coordination_number": 7.14, "oxygen_bond_angstrom": 2.83, "share_of_its_oxygens_on_Si": 0.73, "share_of_its_oxygens_on_Hf": 0.4}, "Dy": {"effective_coordination_number": 4.99, "oxygen_bond_angstrom": 2.267, "share_of_its_oxygens_on_Si": 0.53, "share_of_its_oxygens_on_Hf": 0.5}}, "Si_O_Si_bridges": 40, "oxygens_on_one_Si": 16, "O_O_bonds": 0}, "structure_from_the_learned_potentials": {"cell_angstrom": [10.5, 10.5, 29.0], "elements": "O O Si O Si O O O O O Si Si O O O O O O O Si O O Si O O O O O Si O O O O Si O Si O Si O O Si O O O Si O O O Si O Si Si Si Si Si O O O O O O O O O Si Si Si Si O Si O Si O O O Hf O O O O O O O Hf Hf O O O O O Hf Hf O O O O O O Hf Hf O O Hf O Hf O O Hf Hf O Hf Hf O O Hf O Hf O O Hf O O O O O O Hf O Hf O O Hf O O O Hf O Hf Hf O O Hf Hf O O O Ba O Dy O O Ba Dy Dy O Dy O O Dy O O O Dy", "tags": "1110110010000111110001001100101010111010100110110100000000110000011111112122121211122221112122111121111112211221122212222121222211221112112221121111111111111111111", "positions_angstrom": [[10.205, 7.396, 15.513], [10.017, 4.62, 9.217], [1.342, 0.728, 9.124], [2.556, 7.418, 8.504], [9.402, 1.562, 11.943], [8.908, 9.036, 13.853], [2.048, 0.667, 7.677], [3.734, 3.728, 5.744], [1.359, 9.637, 9.584], [0.396, 8.59, 7.46], [4.088, 7.032, 8.154], [5.14, 9.681, 6.625], [4.251, 5.845, 7.066], [2.931, 3.361, 13.187], [3.788, 2.901, 15.802], [8.266, 1.065, 13.012], [0.596, 7.188, 9.958], [5.444, 2.924, 17.84], [7.866, 5.01, 7.355], [4.957, 4.532, 6.428], [5.914, 10.472, 7.826], [8.194, 10.469, 9.147], [1.022, 4.642, 8.317], [4.654, 8.32, 7.364], [8.648, 2.034, 10.607], [6.334, 8.778, 9.944], [7.579, 8.41, 7.655], [7.849, 2.363, 8.094], [7.681, 10.179, 13.745], [9.134, 9.117, 5.583], [10.19, 2.95, 12.505], [1.551, 3.405, 7.406], [7.358, 4.258, 9.714], [1.189, 8.236, 8.808], [1.174, 9.22, 14.335], [10.121, 4.606, 12.634], [6.052, 6.939, 11.75], [7.139, 3.821, 8.174], [2.009, 4.706, 15.192], [9.204, 5.132, 5.212], [1.653, 6.141, 10.67], [6.347, 9.361, 5.549], [3.873, 10.435, 5.952], [2.038, 5.018, 9.51], [10.183, 8.91, 14.963], [7.524, 7.031, 5.468], [7.96, 6.656, 9.814], [2.127, 1.566, 10.222], [2.306, 0.413, 6.094], [2.964, 6.773, 11.338], [7.704, 5.474, 5.806], [7.001, 9.549, 8.65], [0.225, 5.644, 5.599], [2.143, 3.384, 5.864], [7.676, 8.526, 6.03], [5.615, 3.677, 7.645], [6.231, 4.824, 5.4], [2.024, 1.841, 5.36], [5.144, 6.619, 9.32], [10.348, 1.324, 8.762], [0.423, 7.21, 5.143], [0.58, 5.734, 7.193], [1.295, 9.807, 5.428], [1.266, 4.502, 5.035], [0.193, 8.676, 5.868], [6.44, 7.117, 10.205], [8.677, 5.178, 10.025], [8.783, 1.468, 9.096], [8.933, 5.127, 11.643], [2.799, 9.267, 14.236], [6.426, 9.493, 13.032], [2.539, 3.18, 14.771], [9.164, 6.912, 22.131], [9.808, 4.919, 14.163], [7.414, 9.665, 23.904], [5.667, 8.376, 23.524], [4.029, 0.151, 20.349], [2.168, 4.392, 21.941], [3.132, 9.733, 18.063], [3.918, 1.982, 23.963], [1.838, 4.638, 18.521], [4.888, 6.575, 16.322], [6.986, 4.058, 15.698], [9.17, 3.133, 23.529], [0.416, 0.548, 22.43], [5.672, 4.384, 21.944], [0.42, 1.982, 23.958], [4.988, 5.074, 14.173], [10.361, 3.02, 19.829], [3.955, 3.083, 20.123], [9.165, 8.377, 23.523], [9.06, 1.36, 19.567], [3.911, 9.666, 23.899], [7.415, 7.224, 23.951], [2.278, 6.979, 17.496], [3.97, 5.764, 20.228], [0.33, 0.427, 20.347], [9.061, 6.683, 18.695], [7.416, 5.793, 22.424], [7.912, 10.032, 17.013], [7.354, 0.593, 20.361], [9.14, 10.009, 18.665], [5.83, 9.745, 19.767], [6.209, 5.174, 18.077], [2.166, 10.176, 19.71], [3.913, 7.226, 23.95], [3.916, 4.422, 23.896], [1.972, 3.158, 19.81], [5.093, 4.592, 16.063], [0.411, 9.667, 23.895], [3.914, 5.795, 22.424], [9.182, 4.8, 19.668], [7.332, 5.63, 20.322], [7.42, 1.98, 23.965], [3.916, 0.548, 22.436], [0.418, 4.423, 23.892], [3.871, 8.104, 17.05], [5.67, 9.635, 21.946], [2.166, 6.915, 22.126], [5.67, 3.13, 23.531], [2.169, 1.662, 22.142], [8.452, 1.631, 17.558], [5.666, 6.908, 22.134], [5.102, 8.043, 18.695], [2.163, 9.638, 21.941], [9.168, 4.387, 21.941], [2.169, 3.134, 23.527], [5.669, 1.659, 22.149], [5.524, 4.186, 19.818], [7.323, 0.262, 15.212], [9.166, 1.663, 22.145], [7.417, 0.545, 22.438], [0.407, 5.832, 20.351], [2.224, 1.566, 18.674], [7.321, 8.388, 19.931], [2.165, 8.378, 23.52], [7.416, 8.116, 16.862], [6.993, 7.028, 18.485], [0.415, 5.797, 22.419], [7.42, 4.421, 23.899], [9.16, 9.638, 21.944], [7.447, 3.352, 17.51], [2.198, 6.426, 19.473], [0.416, 7.227, 23.946], [7.652, 3.24, 19.58], [3.225, 10.227, 12.97], [9.599, 2.168, 15.2], [3.573, 9.63, 15.62], [3.162, 5.648, 13.306], [6.016, 0.047, 17.907], [0.984, 5.326, 11.989], [7.445, 6.442, 14.128], [4.064, 1.186, 17.343], [9.606, 8.394, 20.011], [1.362, 8.302, 19.685], [4.707, 8.682, 12.088], [3.469, 7.832, 13.79], [9.786, 10.045, 16.029], [1.972, 1.472, 12.35], [0.08, 0.522, 11.934], [1.527, 1.939, 14.761], [9.267, 4.375, 17.556], [0.455, 5.681, 16.49]]}, "structure_after_r2SCAN": {"cell_angstrom": [10.5, 10.5, 29.0], "elements": "O O Si O Si O O O O O Si Si O O O O O O O Si O O Si O O O O O Si O O O O Si O Si O Si O O Si O O O Si O O O Si O Si Si Si Si Si O O O O O O O O O Si Si Si Si O Si O Si O O O Hf O O O O O O O Hf Hf O O O O O Hf Hf O O O O O O Hf Hf O O Hf O Hf O O Hf Hf O Hf Hf O O Hf O Hf O O Hf O O O O O O Hf O Hf O O Hf O O O Hf O Hf Hf O O Hf Hf O O O Ba O Dy O O Ba Dy Dy O Dy O O Dy O O O Dy", "tags": "1110110010000111110001001100101010111010100110110100000000110000011111112122121211122221112122111121111112211221122212222121222211221112112221121111111111111111111", "positions_angstrom": [[10.294, 7.56, 15.428], [10.015, 4.623, 9.206], [1.334, 0.729, 9.115], [2.556, 7.418, 8.504], [9.53, 1.662, 11.912], [9.006, 9.218, 13.816], [2.048, 0.667, 7.677], [3.734, 3.728, 5.744], [1.371, 9.642, 9.578], [0.396, 8.59, 7.46], [4.088, 7.032, 8.154], [5.14, 9.681, 6.625], [4.251, 5.845, 7.066], [3.061, 3.554, 13.098], [3.906, 3.139, 15.728], [8.404, 1.235, 13.005], [0.58, 7.193, 9.934], [5.524, 3.203, 17.802], [7.866, 5.01, 7.355], [4.957, 4.532, 6.428], [5.914, 10.472, 7.826], [8.157, 10.489, 9.197], [1.022, 4.642, 8.317], [4.654, 8.32, 7.364], [8.74, 2.097, 10.581], [6.312, 8.785, 9.929], [7.579, 8.41, 7.655], [7.849, 2.363, 8.094], [7.793, 10.362, 13.714], [9.134, 9.117, 5.583], [10.336, 3.046, 12.44], [1.551, 3.405, 7.406], [7.365, 4.258, 9.713], [1.189, 8.236, 8.808], [1.261, 9.423, 14.286], [10.198, 4.689, 12.608], [6.012, 7.025, 11.765], [7.139, 3.821, 8.174], [2.138, 4.918, 15.099], [9.204, 5.132, 5.212], [1.685, 6.185, 10.636], [6.347, 9.361, 5.549], [3.873, 10.435, 5.952], [2.041, 5.027, 9.498], [10.275, 9.088, 14.925], [7.524, 7.031, 5.468], [7.936, 6.66, 9.835], [2.126, 1.644, 10.139], [2.306, 0.413, 6.094], [3.005, 6.841, 11.233], [7.704, 5.474, 5.806], [7.001, 9.549, 8.65], [0.225, 5.644, 5.599], [2.143, 3.384, 5.864], [7.676, 8.526, 6.03], [5.615, 3.677, 7.645], [6.231, 4.824, 5.4], [2.024, 1.841, 5.36], [5.156, 6.607, 9.305], [10.332, 1.274, 8.705], [0.423, 7.21, 5.143], [0.58, 5.734, 7.193], [1.295, 9.807, 5.428], [1.266, 4.502, 5.035], [0.193, 8.676, 5.868], [6.415, 7.122, 10.218], [8.681, 5.187, 10.024], [8.79, 1.471, 9.094], [8.97, 5.158, 11.635], [2.881, 9.464, 14.138], [6.555, 9.686, 12.957], [2.664, 3.392, 14.68], [9.207, 7.235, 22.06], [9.893, 4.995, 14.137], [7.458, 9.987, 23.834], [5.71, 8.698, 23.454], [4.071, 0.458, 20.263], [2.212, 4.715, 21.87], [3.16, 10.035, 17.969], [3.961, 2.305, 23.892], [1.876, 4.932, 18.452], [4.829, 6.803, 16.26], [7.08, 4.354, 15.669], [9.214, 3.456, 23.458], [0.459, 0.871, 22.359], [5.715, 4.706, 21.873], [0.463, 2.305, 23.887], [5.136, 5.304, 14.13], [10.414, 3.319, 19.769], [3.996, 3.392, 20.066], [9.208, 8.699, 23.452], [9.107, 1.652, 19.518], [3.955, 9.989, 23.828], [7.459, 7.547, 23.88], [2.295, 7.279, 17.438], [4.01, 6.079, 20.15], [0.39, 0.751, 20.28], [9.093, 6.98, 18.66], [7.459, 6.116, 22.354], [7.968, 10.271, 16.98], [7.384, 0.909, 20.29], [9.183, 10.29, 18.635], [5.878, 10.038, 19.71], [6.259, 5.465, 18.005], [2.208, 10.48, 19.625], [3.956, 7.549, 23.88], [3.959, 4.744, 23.826], [2.016, 3.459, 19.753], [5.165, 4.85, 16.026], [0.455, 9.99, 23.824], [3.958, 6.118, 22.354], [9.238, 5.102, 19.612], [7.362, 5.932, 20.252], [7.463, 2.303, 23.895], [3.96, 0.871, 22.366], [0.461, 4.746, 23.821], [3.91, 8.383, 16.992], [5.713, 9.957, 21.875], [2.21, 7.237, 22.056], [5.714, 3.453, 23.46], [2.212, 1.985, 22.072], [8.517, 1.9, 17.496], [5.709, 7.231, 22.064], [5.141, 8.338, 18.636], [2.207, 9.961, 21.87], [9.212, 4.71, 21.87], [2.212, 3.457, 23.456], [5.712, 1.982, 22.078], [5.572, 4.472, 19.75], [7.403, 0.454, 15.162], [9.21, 1.985, 22.074], [7.461, 0.868, 22.367], [0.455, 6.147, 20.282], [2.276, 1.884, 18.596], [7.362, 8.693, 19.894], [2.208, 8.701, 23.449], [7.46, 8.366, 16.825], [7.031, 7.314, 18.472], [0.458, 6.12, 22.348], [7.464, 4.743, 23.828], [9.203, 9.96, 21.873], [7.531, 3.635, 17.46], [2.237, 6.738, 19.407], [0.46, 7.55, 23.876], [7.729, 3.54, 19.524], [3.316, 10.429, 12.876], [9.756, 2.34, 15.201], [3.675, 9.829, 15.507], [3.334, 5.836, 13.206], [6.072, 0.317, 17.837], [1.034, 5.423, 11.972], [7.577, 6.59, 14.075], [4.132, 1.475, 17.308], [9.658, 8.675, 19.967], [1.415, 8.609, 19.629], [4.844, 8.915, 12.028], [3.544, 8.04, 13.652], [9.87, 10.208, 16.01], [2.073, 1.658, 12.279], [0.201, 0.62, 11.892], [1.669, 2.138, 14.694], [9.357, 4.656, 17.517], [0.585, 5.872, 16.438]]}, "notes_on_the_results": {"known_limit": "Where our DFT code holds a lanthanide's 4f shell in the core, it uses pslibrary's PAW files with an added f projector. That projector was set by agreement with VASP, so a repeat in VASP isn't wholly independent. "}, "run_times": ["melt and quench of 2 cells with the learned potential PET-MAD, 64 runs (163 atoms): 2,041 to 4,757 s each on 4 vCPUs (AMD EPYC, Intel Xeon).", "r²SCAN relaxation in our DFT code, 128 runs (163 atoms): 119 to 1,450 s each on 16 vCPUs (AMD EPYC, Intel Xeon).", "HSE06 single point in our DFT code, 4 runs (163 atoms): 458 to 1,595 s each on 16 vCPUs (AMD EPYC, Intel Xeon)."]}